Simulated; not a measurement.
{"formula": "YSc2N3", "space_group": "Immm", "property": "spin–orbit splittings at the band edges", "method": {"name": "r²SCAN with spin–orbit coupling", "program": "our DFT code", "known_error": "In our tests on 11 semiconductors with no atom heavier than tellurium, r²SCAN's split-off energies were typically 5% under the measured ones (in Carrier and Wei, arXiv:cond-mat/0403409), while its gaps are usually too narrow, and its spin splittings have had only one test against measurement (Sakano et al., arXiv:1205.3005)."}, "notes": ["The bands, and so the gap, were made self-consistent with spin–orbit coupling, with no atom moved.", "The crystal has an inversion, which with time reversal keeps every level twofold, so no band's spins are split.", "Coordinates of k are in the reciprocal axes of the conventional cell."], "caution": "The crystal's structure or ground state is in some doubt; see the notes after the results.", "structure": {"cell": {"a": 3.27, "b": 4.663, "c": 9.843}, "sites": [["Y", "2a", 0, 0, 0], ["Sc", "4i", 0, 0, 0.3315], ["N", "2d", 0.5, 0, 0.5], ["N", "4j", 0.5, 0, 0.1762]], "relaxed_in": "r²SCAN", "starting_structure": "a calculated one from the Alexandria database"}, "values": {"r²SCAN_gap_without_the_coupling_eV": 0.4, "r²SCAN_gap_with_the_coupling_eV": 0.39, "valence_top_at": "Γ", "conduction_bottom_at": "zone-boundary point k = (0.5, 0, 0.5)", "valence_spin_splitting_meV": 0, "valence_spin_splitting_coefficient_α_eV_Å": 0, "conduction_spin_splitting_meV": 0, "conduction_spin_splitting_coefficient_α_eV_Å": 0}, "ground_state": {"method": "r²SCAN", "program": "our DFT code", "energy_above_hull_meV_per_atom": 62, "magnetic_order": "none"}, "repeats": [{"of": "a study of the band edges with spin–orbit coupling", "report": ["VASP calculated the crystal again in r²SCAN with spin–orbit coupling, self-consistently and with no atom moved. VASP's levels were taken at the k-points of our DFT code's edges. The bands without the coupling are our DFT code's.", "Band gap with the coupling: 0.40 eV, indirect, from Γ to the zone-boundary point k = (0.5, 0, 0.5). Here k is in the reciprocal axes of the conventional cell.", "Without the coupling, the valence edge at Γ has three levels within 37 meV. With it, the second pair of levels there lies 25 meV lower than the first, and the third 59 meV lower. The closest fit to one threefold level has a split-off energy of 38 meV. That doesn't count as a value, since unrelated levels can fit so small an energy by chance.", "Without the coupling, the conduction edge isn't a threefold level that lies clear of the other bands, so it gets no split-off energy.", "The crystal has an inversion, which with time reversal keeps every level twofold, so no band's spins are split."]}], "notes_on_the_results": {"notes": ["Without the coupling, the valence edge at Γ has three levels within 37 meV. With it, the second pair of levels there lies 26 meV lower than the first, and the third 60 meV lower. The closest fit to one threefold level has a split-off energy of 39 meV. That doesn't count as a value, since unrelated levels can fit so small an energy by chance.", "Without the coupling, the conduction edge isn't a threefold level that lies clear of the other bands, so it gets no split-off energy.", "The remaining notes are on the crystal's structure and ground state.", "In r²SCAN, a gap as narrow as this crystal's is often half the real one, or less."]}, "run_times": {"this_property": ["Our DFT code, r²SCAN+SOC single point with band energies (6 atoms, 192 k-points, with a search for the band edges over many further k-points): 7 s on 16 vCPUs (AMD EPYC)."]}}